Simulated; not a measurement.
{"formula": "Sc5HfGa3", "space_group": "P6_3/mcm", "property": "plasma frequency and Fermi velocity", "method": {"name": "r²SCAN", "program": "The DFT code and BoltzTraP2 26.3.1", "known_error": "In our tests on 28 metals, its plasma frequencies missed the measured ones by 13% in the median and were mostly too high, most of all in the magnets Fe and FeSn, at 1.7 and 2.6 times the measured."}, "notes": ["BoltzTraP2 interpolated the bands from 832 irreducible k-points. The sums over the Fermi surface are at 300 K, without spin–orbit coupling. The plasma frequency is Drude's, unscreened. All electrons are taken to have one mean free path λ, which isn't calculated. Correlations that make electrons heavier are left out.", "These are the figures of the magnetic order that is given, and can change much with that order."], "caution": "The crystal's structure or ground state is in some doubt; see the notes after the results.", "structure": {"cell": {"a": 8.302, "c": 6.065}, "sites": [["Sc", "4d", "1/3", "2/3", 0], ["Sc", "6g", 0.3321, 0, 0.25], ["Hf", "2b", 0, 0, 0], ["Ga", "6g", 0.6676, 0, 0.25]], "relaxed_in": "r²SCAN", "starting_structure": "a calculated one from the Alexandria database"}, "values": {"plasma_frequency_eV": 2.43, "rms_fermi_velocity_1e5_m_per_s": 2.44, "resistivity_times_mean_free_path_1e-16_ohm_m2": 22.1, "lowest_plasma_frequency_eV": 1.88, "highest_plasma_frequency_eV": 3.26, "resistivity_times_mean_free_path_along_best_axis_1e-16_ohm_m2": 12.4, "resistivity_times_mean_free_path_along_worst_axis_1e-16_ohm_m2": 36.5, "spin_polarisation_of_current_percent": 9}, "ground_state": {"method": "r²SCAN", "program": "dft", "energy_above_hull_meV_per_atom": 37, "magnetic_order": "ferromagnetic", "kind_of_order_is_decided_in_this_method": false}, "notes_on_the_results": {"notes": ["The plasma frequency is 1.88 eV in the ab plane and 3.26 along c, with a root mean square of 2.43.", "The resistivity times λ is 36.5 × 10⁻¹⁶ Ω m² in the ab plane and 12.4 along c, with a harmonic mean of 22.1.", "The mean plasma frequency is 1.79 eV for the majority spin and 1.64 eV for the minority spin, which add in squares. In these sums the two spins have 0.57 and 0.20 states per eV and atom, with root-mean-square velocities of 2.08 and 3.25 × 10⁵ m/s. With one relaxation time, the current's spin polarisation is 9%, in favour of the majority spin.", "The remaining notes are on the crystal's structure and ground state.", "The magnetic order is undecided, since the lowest states are too close to rank with confidence. DFT often gives a metal weak moments that the real one lacks, so this one's may not be real."]}, "run_times": {"this_property": ["r²SCAN single point with band energies, 10 runs (18 atoms, 288 k-points, spin-polarised): from 51 s (bands at 35 k-points) to 2.3 min (bands at 360 k-points) on 16 vCPUs, summing to 14 min.", "BoltzTraP2, band interpolation and Boltzmann transport, 5 runs (18 atoms): from 4 s (23 bands, 35 irreducible k-points) to 13 s (23 bands, 832 irreducible k-points) on 4 vCPUs (Intel Xeon), summing to 31 s.", "Together these used 3.9 vCPU-hours."]}}